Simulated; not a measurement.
{"formula": "LiFePO4", "space_group": "Cmcm", "property": "refractive index and optical absorption", "method": {"name": "r²SCAN+U by independent particles, moved to HSE06's gap, without excitons, local fields, phonons or spin–orbit coupling", "program": "dft", "known_error": "We have no test on magnets, and in our tests on 54 other crystals with direct gaps over 1.2 eV, it missed the refractive index measured below the gap by 3% on average."}, "notes": ["In a magnet one shift for all transitions is crude, and those within an ion's own shell, which colour many such crystals, are missing.", "The onsets share the error of HSE06's gap. In our tests on 44 magnetic insulators of 3d metals, HSE06 missed the measured gap, mostly an edge of absorption, by 0.7 eV on average, and was usually too wide.", "Coordinates of k are in the reciprocal axes of the conventional cell.", "The remaining notes are on the crystal's structure and ground state.", "The measured crystal that matches it was made under high pressure, and may be only metastable at normal pressure.", "A real form can lie above another if it is made at high pressure or temperature. DFT can also misrank two forms, as r²SCAN puts rutile above anatase, and hcp Co above bcc.", "In our tests on oxides, the gap in r²SCAN with a U missed measured ones by 0.5 eV on average, and was about as often too wide as too narrow.", "r²SCAN+U can choose the wrong magnetic order, or give one to a crystal that really has none."], "caution": "Some of these results are doubtful; see the notes after them.", "structure": {"cell": {"a": 5.588, "b": 8.252, "c": 6.15}, "sites": [["Li", "4c", 0, 0.3358, 0.25], ["Fe", "4a", 0, 0, 0], ["P", "4c", 0, 0.6494, 0.25], ["O", "8f", 0, 0.2458, 0.5449], ["O", "8g", 0.2217, 0.5349, 0.25]], "relaxed_in": "r²SCAN+U (U = 2.5 eV on Fe)", "starting_structure": "a measured one from the Crystallography Open Database"}, "values": {"refractive_index_at_long_wavelengths": 1.72, "electronic_permittivity": 2.97, "refractive_index_at_589_nm": 1.74, "refractive_index_at_589_nm_by_polarisation": {"along a": 1.73, "along b": 1.75, "along c": 1.74}, "birefringence_at_long_wavelengths": 0.023, "birefringence_at_589_nm": 0.024, "abbe_number": 58, "onset_of_direct_absorption_at_1_per_μm_eV": 5.54, "onset_above_band_gap_eV": 1.37, "onset_of_direct_absorption_at_10_per_μm_eV": 6.37, "direct_absorption_at_589_nm_per_μm": 0, "efficiency_of_an_ideal_solar_cell_0.5_μm_thick_by_direct_absorption_percent": 0.0}, "measured": ["Measured on LiFePO4 (triphylite, Pnma): refractive index 1.696 (at 589 nm, least principal value).", "Measured on LiFePO4 (triphylite, Pnma): refractive index 1.7 (at 589 nm, greatest principal value).", "Measured on LiFePO4 (triphylite, Pnma): refractive index 1.695 (at 589 nm, middle principal value).", "Measured on LiFePO4 (triphylite, Pnma): refractive index 1.702 (at 589 nm, greatest principal value).", "Measured on LiFePO4 (triphylite, Pnma): refractive index 1.694 (at 589 nm, least principal value).", "Measured on LiFePO4 (triphylite, Pnma): size of the birefringence 0.007 (at 589 nm).", "Measured on LiFePO4 (triphylite, Pnma): size of the birefringence 0.008."], "ground_state": {"method": "r²SCAN+U", "program": "dft", "energy_above_hull_meV_per_atom": 12, "magnetic_order": "antiferromagnetic"}, "notes_on_the_results": {"notes": ["Every transition is moved up by 0.72 eV, which makes the least direct gap 4.27 eV, as in HSE06. The band gap in HSE06 is 4.17 eV, and without phonons nothing is absorbed between the two.", "The transition across r²SCAN+U's least direct gap, at the zone-boundary point k = (0.5, 0.5, 0), is forbidden or nearly so: its Kane energy 2|p|²/m is under 0.01 eV. No transition at that point up to 3.0 eV higher has a mean Kane energy of 1 eV.", "Direct absorption that is under 1 per μm, but can still matter in a thick piece, begins at the least direct gap of 4.27 eV.", "Some polarisation reaches 1 per μm at 5.00 eV, but from 5.19 to 5.51 eV none does, and only at 5.64 eV do they all. By axis, it is first reached at 5.00 eV along a, 5.55 eV along b and 5.52 eV along c. In between, the strongest absorption falls back to 0.03 per μm, at 5.26 eV.", "Up to 11 eV, the mean ε₂, smoothed, has a peak of 1.0 at 6.7 eV.", "A weaker band lies below the main absorption, and the onset at 1 per μm may be either's.", "The remaining notes are on the crystal's structure and ground state.", "The crystal lies 12 meV per atom above another structure of this formula, a measured one (COD 4001845) in space group Pnma.", "In rougher runs, whose k-points may differ, another magnetic order has nearly the lowest one's energy, and a gap in r²SCAN+U that is about 0.6 eV narrower."]}, "run_times": {"this_property": ["HSE06 single point with band energies (14 atoms, 45 k-points, bands at 8 k-points, spin-polarised): 37 s on 16 vCPUs (AMD EPYC).", "r²SCAN+U single point with independent-particle optics, 2 runs (14 atoms, 288 k-points, spin-polarised): 25 s (1 k-point for the optics, 32 empty bands) and 3.1 min (45 empty bands) on 16 vCPUs (AMD EPYC).", "Together these used 67 vCPU-minutes."]}}